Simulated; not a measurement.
{"formula": "V2WMo5", "space_group": "I4/mmm", "property": "optical response and colour of a metal", "method": {"name": "r²SCAN", "program": "dft", "known_error": "In our tests on 21 metals, its reflectance near 633 nm missed the measured one by 4 percentage points in the median, but by 19 to 28 in copper, TiN and AuAl₂, and in an earlier test by 38 in VN."}, "notes": ["The spectrum is that of independent particles, without local fields or spin–orbit coupling. The free electrons' damping isn't calculated, but taken as 0.1 eV. The transitions between bands are smeared by 0.1 eV, and their lifetimes, which would smooth peaks and dips, are left out.", "A reflectance is a flat surface's at normal incidence, and the colour is that of its mirror reflection in daylight. They and ε are means over polarisations. The film is free-standing and has that mean ε, and the sunlight is AM1.5G. The sphere is far smaller than the wavelength, and a value for a range is a mean over photon energy. The dip is the lowest clear local minimum from 390 to 750 nm, and its place is only rough.", "The lowest plasmon is taken as the first energy at which ε₁ rises through zero with an ε₂ under 2, or under 5 if that zero is sharp. The strongest peak of energy loss can lie far higher. Over 8 eV ε₁ often grazes zero, so the plasmon can be many eV wide, and another zero could have counted. Its energy hasn't been tested against measurement."], "values": {"unscreened_plasma_energy_of_free_electrons_eV": 6.93, "polarisation_of_plasmon_and_onset": "none, as they are those of the mean ε", "lowest_plasmon_eV": 11.03, "interband_onset_eV": null, "reflectance_percent": {"450 nm": 57, "550 nm": 58, "633 nm": 60, "650 nm": 61}, "permittivity_at_633_nm": {"ε1": -2.4, "ε2": 27}, "dip_in_reflectance": {"wavelength_nm": 390, "reflectance_percent": 53}, "interband_ε2": {"0.5 eV": 36, "0.75 eV": 26, "1 eV": 36, "1.25 eV": 37, "1.5 eV": 34, "2 eV": 26, "3 eV": 21, "5 eV": 19}, "plasmonic_quality_−ε1/ε2_at_633_nm": 0.09, "colour_CIELAB": {"L*": 81, "a*": 1, "b*": 1, "C*": 1}, "sunlight_absorbed_by_an_opaque_piece_percent": 34, "daylight_through_a_10_nm_film_percent": 16, "width_of_hyperbolic_range_eV": 0.0, "absorption_of_a_small_sphere_in_water_um2_per_um3": {"400 to 700 nm": 10, "700 to 1350 nm": 3.8}, "mean_interband_ε2_from_800_to_2500_nm": 33}, "structure": {"cell": {"a": 6.218, "c": 6.229}, "sites": [["V", "4c", 0, 0.5, 0], ["W", "2a", 0, 0, 0], ["Mo", "2b", 0, 0, 0.5], ["Mo", "8f", 0.25, 0.25, 0.25]], "relaxed_in": "r²SCAN", "starting_structure": "a calculated one from the Alexandria database"}, "ground_state": {"method": "r²SCAN", "program": "dft", "energy_above_hull_meV_per_atom": 5, "magnetic_order": "none"}, "notes_on_the_results": {"notes": ["The mean ε₁ first rises through zero at 2.11 eV, but with an ε₂ of 26 that is too damped to count as a plasmon. The lowest zero that is sharp, or has little loss, is the plasmon at 11.03 eV.", "Up to 8 eV, the mean ε₂ of the transitions between bands has local peaks of 37 at 1.2 eV and 29 at 4.0 eV. It is already over 1 at 0.3 eV, the lowest energy that is looked at, so no onset is given. A clear window, in which it stays under 1 just above the plasmon, is looked for only where the plasmon lies under 5 eV.", "The absorption of a small sphere of it in water has no strong, clear peak between 0.5 and 5 eV, but rises to 23 μm² per μm³ by 5 eV. The sphere's plasmon needs ε₁ near −3.5 and a small ε₂.", "From 2.79 eV to 2.99 eV, ε₁ is negative for one polarisation and positive for another, and that is the widest of several such stretches. But to count as hyperbolic it has to be larger in size than ε₂ in both, and no such range is 0.05 eV wide. Within that stretch it comes nearest at 2.94 eV, where ε is 0.40 + 22i across c and −0.44 + 23i along c."]}, "run_times": {"this_property": ["r²SCAN single point with independent-particle optics (8 atoms, 8×8×8 k-mesh, 135 bands, k·p interpolation between the k-points): 99 s on 4 vCPUs (AMD EPYC)."]}}